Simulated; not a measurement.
{"formula": "Ba2Cu(AsO4)2", "space_group": "C2/m", "property": "orbital make-up of the electronic states", "method": {"name": "r²SCAN+U (U = 3 eV on Cu), with Löwdin's projections of the states", "program": "our DFT code", "known_error": "In our tests on eleven compounds of Cr to Ni, VASP's U, which acts on other orbitals than our DFT code's, gave the d states 1 to 9 points more of the valence edge, in one made the lowest empty state another band's, and moved the d states' centre up by up to 0.4 eV and the anion's p down by up to 0.6 in the five where those were compared, while another choice of orbitals often changes a share by 10 to 60% of itself."}, "notes": ["Our DFT code projects the states on free atoms' orbitals, made orthogonal by Löwdin's method, and our own script averages over energy, so counts and shares are approximate.", "A shell's centre is the mean energy of the middle 80% of its filled states, over all its element's atoms, and its marks are the means around their 10% and 90% points. Its count includes its share of the bonds, so a formally empty shell has one too.", "What a shell has below the lowest energy that is counted, as in the 2s bands of N, O and F, is left out, so its count can be short.", "Energies are from the valence-band top, and states are counted down to −12 eV, or −17 for Ba 5p and As 4s. A shell may have gaps between its marks, so its centre is a mean and needn't be a level. Weight in a distant band can pull a mark far out, and the centre too.", "The U lowers the filled states of the shell that it acts on and raises the empty ones, so these figures depend on its size.", "The shares of the highest filled and the lowest empty state are means over any states that are degenerate with them. Those within 0.3 eV can differ, since a flatter band nearby can outweigh that state.", "The rest of the states lies in shells that aren't named, such as most elements' outer s, or in no orbital, as between the atoms. Most metals' empty p shells aren't projected on, so their neighbours' counts and shares take in part of that weight.", "The empty d shell of Ba is projected on for the shares, and not for the counts.", "The d shell of Ba is wide enough to take in part of the neighbours' states, so its weight in the filled states can be too high.", "These states are calculated without spin–orbit coupling, which would split Ba 5p.", "The remaining notes are on the crystal's structure and ground state.", "In our tests on ten oxides and oxychlorides of divalent Cu, the gap in r²SCAN with a U missed measured ones by 0.4 eV on average, and was from 1.0 too narrow to 0.4 too wide.", "r²SCAN+U can choose the wrong magnetic order, or give one to a crystal that really has none."], "caution": "The crystal's structure or ground state is in some doubt; see the notes after the results.", "structure": {"cell": {"a": 12.419, "b": 5.327, "c": 7.09, "beta": 106.95}, "sites": [["Ba", "4i", 0.3266, 0, 0.283], ["Cu", "2a", 0, 0, 0], ["As", "4i", 0.3665, 0, 0.7977], ["O", "4i", 0.2336, 0, 0.6466], ["O", "4i", 0.4567, 0, 0.6644], ["O", "8j", 0.1216, 0.2447, 0.0509]], "relaxed_in": "r²SCAN+U (U = 3 eV on Cu)", "starting_structure": "a calculated one, made by putting other elements into a structure from the Materials Project or the Crystallography Open Database and relaxing it with the learned potential PET-OMat"}, "values": {"filled_shells": {"Ba 5p": {"electrons_per_atom": 5.9, "centre_eV": -10.2, "lower_mark_eV": -10.3, "upper_mark_eV": -9.2}, "Cu 3d": {"electrons_per_atom": 9.2, "centre_eV": -3.25, "lower_mark_eV": -5.2, "upper_mark_eV": -1.5}, "As 4s": {"electrons_per_atom": 0.5, "centre_eV": -8.03, "lower_mark_eV": -8.9, "upper_mark_eV": -6.6}, "As 4p": {"electrons_per_atom": 1.2, "centre_eV": -4.37, "lower_mark_eV": -5.6, "upper_mark_eV": -2.6}, "O 2p": {"electrons_per_atom": 5.1, "centre_eV": -2.19, "lower_mark_eV": -5.7, "upper_mark_eV": -0.7}}, "shares_within_0.3_eV_of_the_valence_band_top_percent": {"O 2p": 78, "Cu 3d": 17, "Ba 5d": 1, "the rest": 3}, "shares_within_0.3_eV_of_the_conduction_band_bottom_percent": {"Cu 3d": 65, "O 2p": 27, "As 4p": 1, "Ba 5d": 1, "the rest": 6}, "shares_of_the_highest_filled_state_percent": {"O 2p": 78, "Cu 3d": 18, "Ba 5d": 1, "the rest": 3}, "shares_of_the_lowest_empty_state_percent": {"Cu 3d": 65, "O 2p": 25, "As 4p": 1, "Ba 5d": 1, "As 4s": 1, "the rest": 6}}, "ground_state": {"method": "r²SCAN+U", "program": "our DFT code", "energy_above_hull_meV_per_atom": 3, "magnetic_order": "antiferromagnetic"}, "notes_on_the_results": {"notes": ["The highest energy at which Ba 5p holds most of the states is −10.01 eV, and the next band begins 1.45 eV above that.", "The remaining notes are on the crystal's structure and ground state.", "The electrons with a U may settle in several states, and this is the lowest that a search found in this cell."]}, "run_times": {"this_property": ["Our DFT code, r²SCAN+U single point with density of states, 2 runs (26 atoms, 48 k-points, 504-point k-mesh for the density of states, spin-polarised): 2.6 min each on 16 vCPUs (AMD EPYC).", "Of these, the runs added for the analysis of the shells (methods run: r²SCAN+U) used 42 vCPU-minutes.", "Of these, the runs added for the analysis of the band edges (methods run: r²SCAN+U) used 41 vCPU-minutes.", "A calculation may also rest on runs that weren't added for it."]}}